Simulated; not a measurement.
{"formula": "Ba2YbNbO6", "space_group": "Fm-3m", "property": "electric field gradients and quadrupole couplings", "method": {"name": "r²SCAN", "program": "dft", "known_error": "In our tests on 74 crystals, none a known magnet or with a U, 83 quadrupole couplings lay typically 10% from the measured ones, but small ones can be far off, and in four salts with nearly degenerate d orbitals Fe's Mössbauer splittings were mostly 1.6 to 3 times too large."}, "notes": ["The gradients are for atoms at rest. Vzz is the tensor's principal value of largest size. A coupling is the size of eQVzz/h, for the isotope's tabulated quadrupole moment Q (Stone, IAEA, INDC(NDS)-0833, 2021).", "Spin–orbit coupling is left out, which can move the gradients at and beside Yb. In our tests it moved some heavy elements' by next to nothing, and Bi's in Bi₂Se₃ by over half.", "The gradients are those of the magnetic state, whose order, uneven filling of the orbitals or slight distortion can give a site a gradient or an asymmetry that the structure's symmetry forbids. Where it makes a site's atoms differ, the largest is given. An NQR line leaves out the hyperfine field of that order, which would split it.", "The remaining notes are on the crystal's structure and ground state.", "r²SCAN binds trivalent Yb too weakly, by about 0.6 eV for each Yb atom beyond its usual error, and divalent YbCl₂ by 0.4, in our tests against measurement. It also puts Yb's filled 4f levels too high, which narrows the gap of a compound of divalent Yb or closes it.", "Beside the open 4f shell of trivalent Ce, Eu or Yb, the gap in r²SCAN usually opens at the 4f levels, and was 4 to 8 times too narrow in our tests on five oxides.", "With spin–orbit coupling a gap in r²SCAN is usually too narrow, so it needn't be nearer the real one than the gap without.", "r²SCAN can choose the wrong magnetic order, or give one to a crystal that really has none."], "caution": "The crystal's structure or ground state is in some doubt; see the notes after the results.", "structure": {"cell": {"a": 8.4}, "sites": [["Ba", "8c", 0.25, 0.25, 0.25], ["Yb", "4a", 0, 0, 0], ["Nb", "4b", 0.5, 0.5, 0.5], ["O", "24e", 0.2624, 0, 0]], "relaxed_in": "r²SCAN", "starting_structure": "a calculated one from the Materials Project"}, "values": {"sites": {"Ba": {"Vzz_1e21_V_per_m2": -0.178, "asymmetry": 0.0, "isotope": "137Ba", "quadrupole_coupling_size_MHz": 1.02, "highest_NQR_line_MHz": 0.509}, "Yb": {"Vzz_1e21_V_per_m2": null}, "Nb": {"Vzz_1e21_V_per_m2": -0.29, "asymmetry": 0.0, "isotope": "93Nb", "quadrupole_coupling_size_MHz": 2.27, "highest_NQR_line_MHz": 0.379}, "O": {"Vzz_1e21_V_per_m2": -0.63, "asymmetry": 0.38, "Vzz_axis": "at 13° to its shortest bond (to Nb)", "isotope": "17O", "quadrupole_coupling_size_MHz": 0.389, "highest_NQR_line_MHz": 0.114}}}, "ground_state": {"method": "r²SCAN", "program": "dft", "energy_above_hull_meV_per_atom": 0, "magnetic_order": "ferromagnetic", "kind_of_order_is_decided_in_this_method": false}, "notes_on_the_results": {"notes": ["In 10²¹ V/m², Vzz comes out as −1.59 (asymmetry 0.00) at Yb. That isn't given as a value, since the f shell may be partly filled, and this calculation can't be relied on for which of its orbitals are filled.", "By Löwdin's projections, O's p orbital along the axis of Vzz holds 1.66 electrons, and the two across it 1.65 each on average. These counts move charge from anions to cations, so they compare only between sites with like neighbours, and to about 0.03 electron. In our tests an imbalance of under 0.2 electron followed the gradient poorly.", "The remaining notes are on the crystal's structure and ground state.", "A distortion to a lower symmetry strains the crystal by up to 0.2%, which is averaged out in the structure that is given."]}, "run_times": {"this_property": ["r²SCAN single point with electric field gradients (10 atoms, 7×7×7 k-mesh, spin-polarised): 56 s on 4 vCPUs (AMD EPYC).", "r²SCAN single point (10 atoms, 7×7×7 k-mesh, spin-polarised): 51 s on 4 vCPUs (AMD EPYC).", "Together these used 7.1 vCPU-minutes."]}}